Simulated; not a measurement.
{"property": "XPS core-level shifts at a defect", "host": "Hf₀.₅Zr₀.₅O₂ in hafnia's polar orthorhombic form, with Hf and Zr in alternate (001) planes", "formula": "HfZrO4", "space_group": "Pc", "defect": "La on a site of Zr next to an interstitial H", "symbol": "La_Zr–H_i(0)", "charge": 0, "series": ["Core-level shifts of the host's atoms around a guest on a site of Zr next to an interstitial H in Hf₀.₅Zr₀.₅O₂ in hafnia's polar orthorhombic form, with Hf and Zr in alternate (001) planes"], "method": "Every value is calculated by DFT, and not measured, in the plane-wave PAW program VASP 6.6.1. The cell has 144 sites, on a lattice from r²SCAN in our DFT code, with one mean-value k-point, a cutoff of 410 eV and the PAW files H, Hf_sv_GW, La, O and Zr_sv. The start is the lowest state of this charge in an earlier search of many sites, shapes and spins, in r²SCAN and HSE06. Its relaxation is in the meta-GGA r²SCAN, as a closed shell. That state's bonds, charges and core levels are used to choose at most three atoms, within 5.5 Å of the defect. On that structure, r²SCAN, the screened hybrid HSE06 and the GGA PBEsol give each one's binding energy as the difference of two total energies (ΔSCF), without and with a whole core hole. Its electron leaves the cell, the valence electrons relax, and the atoms and the other core electrons are held. The hole has no spin, and there is no spin–orbit coupling. Such an energy holds a constant of the PAW file, so only its shift is given, from a reference in the same supercell. Our own code aligns each cell with the perfect one by its far atoms' core levels, and takes out the potential of a charged defect's images, as Kumagai and Oba's point charges (Phys. Rev. B 89, 195205) in the crystal's calculated static permittivity. Bader charges are from critic2, with the smooth valence density summed in the whole density's basins, so they can differ from all-electron ones. The warm-ups start from neutral atoms' density, which in a charged cell draws a harmless warning from VASP's mixer (BRMIX).", "definitions": "A positive shift is to a higher binding energy. It's that between two peaks of one sample, with one Fermi level, in the limit of few defects. A defect that moves the Fermi level also moves all the peaks together, which isn't counted. A charged defect's own potential is counted, with no screening by free carriers or by a nearby defect of the other sign. The initial-state part is from the Kohn–Sham core level in the ground state, and the screening part is the rest, which is negative where the electrons screen the hole better than at the reference. The final state is the one that an SCF with a closed shell reached, and there are no satellites, widths or intensities. Few atoms lie beside a dilute defect, so a shift doesn't show that its peak could be seen. A small v is a vacancy.", "lab_check": "This method missed its lab check, whose mark was a mean miss of 25%. On 36 shifts of a host's atom with one or two known bonds changed, r²SCAN's mean miss was 0.63 eV, or 56% of the measured shifts' mean size (59% in HSE06 and 52% in PBEsol). Of the 34 that were measured at 0.3 eV or more, it gave 33 the right sign and 1 almost no shift, but it gave the smaller shift of Si–H in silicon the wrong sign. All are lines of O, C, Si, Ge or As, so no metal's line was checked, and none was measured at a lone defect in a bulk crystal. They are of the same bond at a surface, at an interface or in a film, where its strain, screening and charge differ. Our shift was too large in 13 of the 14 where our defect was charged (mostly O–H), and too small in 15 of the 22 where it was neutral. On 6 shifts between two forms of a guest, mostly in heavily doped or implanted samples, r²SCAN's mean miss was 2.55 eV (89%), with every sign right. Most of that miss is from two shifts in SiO₂ between forms of opposite charge, which it made about 2.5 times too large.", "known_error": "In our tests in r²SCAN, a cell about twice as large moved 35 shifts at 16 charged defects by a mean 0.02 eV (1.5% of their mean size) and at most 0.08, and 12 shifts at 6 neutral ones by a mean 0.04 eV (6%) and at most 0.15, at a deep defect in silicon. A cutoff of 600 eV with harder PAW files for the light elements moved 20 shifts by a mean 0.01 eV (0.7%). Like atoms' core levels in the perfect cells differ by up to 0.04 eV, and mostly by under 0.01, so a shift of under 0.1 eV means little. Searching 61 defects again, with three times the random moves, found a lower state at 7 of their 183 stable charges (4%).", "notes": ["H has no core level.", "La's own line isn't given, as charge that falls into its 4f shell splits that line.", "In our tests on a few gas molecules, this PAW file for Hf, with its frozen core, made Hf 4f shifts from the HfO₂ molecule's line about 0.3 eV (19%) larger than all-electron ΔSCF's in PySCF."], "lines": [{"line": "O 1s", "atom": "O3", "which": "an O that is bonded to H, and is on or near a site of its own, 1.0 Å from the nearest part of the defect", "neighbours_in_r²SCAN": "1 H at 0.97 Å, 1 Zr at 2.13 Å, 1 Hf at 2.24 Å and 1 La at 2.47 Å", "Bader_charge_in_r²SCAN_e": -1.34, "against": "the line of O on the same kind of site in the perfect crystal", "shift_eV": {"r²SCAN": 2.22, "HSE06": 2.24, "PBEsol": 2.03}, "shift_from_the_mean_line_of_all_its_sites_eV": {"r²SCAN": 2.0, "HSE06": 2.01, "PBEsol": 1.8}, "agreement_between_methods": "The three methods agree on the sign. They span 0.21 eV, or 10% of their mean size.", "parts_in_r²SCAN_eV": {"initial_state": 1.45, "screening": 0.77}, "alignment_and_images_included_in_r²SCAN_eV": 0.08, "reference_sites_in_r²SCAN": [{"share": 0.25, "neighbours": "2 Hf at 2.12 to 2.24 Å and 2 Zr at 2.15 to 2.26 Å", "Bader_charge_e": -1.34, "shift_from_the_mean_eV": 0.21}, {"share": 0.25, "neighbours": "2 Hf at 2.13 to 2.25 Å and 2 Zr at 2.13 to 2.26 Å", "Bader_charge_e": -1.34, "shift_from_the_mean_eV": 0.23}, {"share": 0.25, "neighbours": "2 Hf at 2.04 to 2.13 Å and 1 Zr at 2.17 Å", "Bader_charge_e": -1.32, "shift_from_the_mean_eV": -0.22}, {"is_this_atom's": true, "share": 0.25, "neighbours": "2 Zr at 2.04 to 2.16 Å and 1 Hf at 2.13 Å", "Bader_charge_e": -1.32, "shift_from_the_mean_eV": -0.22}]}, {"line": "O 1s", "atom": "O5", "which": "of the O at and around the defect, the one with the largest negative initial-state shift, which is on or near a site of its own, 2.2 Å from the nearest part of the defect", "neighbours_in_r²SCAN": "1 Hf at 2.02 Å, 1 Zr at 2.07 Å and 1 La at 2.21 Å", "Bader_charge_in_r²SCAN_e": -1.31, "against": "the line of O on the same kind of site in the perfect crystal", "shift_eV": {"r²SCAN": -0.26, "HSE06": -0.27, "PBEsol": -0.24}, "shift_from_the_mean_line_of_all_its_sites_eV": {"r²SCAN": -0.48, "HSE06": -0.51, "PBEsol": -0.46}, "agreement_between_methods": "The three methods agree on the sign. They span 0.03 eV, or 12% of their mean size.", "parts_in_r²SCAN_eV": {"initial_state": -0.34, "screening": 0.08}, "alignment_and_images_included_in_r²SCAN_eV": 0.08, "reference_sites_in_r²SCAN": [{"share": 0.25, "neighbours": "2 Hf at 2.12 to 2.24 Å and 2 Zr at 2.15 to 2.26 Å", "Bader_charge_e": -1.34, "shift_from_the_mean_eV": 0.21}, {"share": 0.25, "neighbours": "2 Hf at 2.13 to 2.25 Å and 2 Zr at 2.13 to 2.26 Å", "Bader_charge_e": -1.34, "shift_from_the_mean_eV": 0.23}, {"share": 0.25, "neighbours": "2 Hf at 2.04 to 2.13 Å and 1 Zr at 2.17 Å", "Bader_charge_e": -1.32, "shift_from_the_mean_eV": -0.22}, {"is_this_atom's": true, "share": 0.25, "neighbours": "2 Zr at 2.04 to 2.16 Å and 1 Hf at 2.13 Å", "Bader_charge_e": -1.32, "shift_from_the_mean_eV": -0.22}]}, {"line": "Hf 4f", "atom": "Hf17", "which": "of the Hf at and around the defect, the one with the largest initial-state shift, which is on or near a site of its own, 3.8 Å from the nearest part of the defect", "neighbours_in_r²SCAN": "7 O at 2.02 to 2.29 Å", "Bader_charge_in_r²SCAN_e": 2.64, "against": "the line of Hf in the perfect crystal", "shift_eV": {"r²SCAN": -0.15, "HSE06": -0.15, "PBEsol": -0.15}, "agreement_between_methods": "The three methods agree on the sign. They span 0.00 eV, or 0% of their mean size.", "parts_in_r²SCAN_eV": {"initial_state": -0.15, "screening": 0.0}, "alignment_and_images_included_in_r²SCAN_eV": 0.08, "reference_sites_in_r²SCAN": [{"neighbours": "7 O at 2.04 to 2.25 Å", "Bader_charge_e": 2.66}]}], "structure_in_r²SCAN": {"shape": "One H lies between the sites, with 1 O at 0.97 Å. One La lies on a 7-fold site of Zr, with 8 O at 2.21 to 2.93 Å and 1 H at 2.91 Å. Those two atoms are 2.91 Å apart.", "largest_force_eV_per_Å": 0.03, "triplet_above_the_closed_shell_at_this_structure_and_k_point_eV": 4.57, "nearest_and_most_shifted_atoms": {"columns": "atom, x, y and z (Å from the defect's middle), Bader charge (e), and initial-state shift (eV; Hf 4f, O 1s and Zr 3d) from its own site in the perfect crystal, or for one of the defect's own atoms from its reference", "rows": ["H1 -1.426 0.193 -0.204 +0.62 –", "La2 1.426 -0.193 0.204 +2.15 –", "O3 -0.715 0.749 -0.574 -1.34 +1.45", "O4 -2.428 -1.168 -1.110 -1.35 +0.08", "O5 2.154 1.704 -0.659 -1.31 -0.34", "O6 -3.185 1.505 -0.515 -1.33 -0.02", "O7 2.797 -1.391 1.555 -1.32 -0.20", "Hf8 -1.032 -0.334 -2.505 +2.64 +0.03", "O9 0.634 0.801 2.244 -1.30 -0.30", "O10 2.990 -1.393 -1.186 -1.33 -0.16", "Zr11 -1.422 2.609 0.189 +2.66 +0.11", "O12 -0.032 -1.668 1.515 -1.33 -0.21", "O13 0.106 -1.706 -1.206 -1.35 -0.29", "O14 -2.620 -1.224 1.435 -1.35 -0.04", "O15 -1.940 1.430 1.955 -1.33 -0.02", "Zr16 -4.035 -0.238 0.170 +2.66 -0.03", "Hf17 1.625 2.487 -2.443 +2.64 -0.15", "O18 -2.596 -1.259 -3.651 -1.34 +0.18", "O19 -2.610 3.846 1.450 -1.34 +0.24"]}, "primitive_cell_Å": ["0.0000 5.0511 0.0000", "-0.0077 0.0000 5.0781", "5.2654 0.0000 -0.0080"], "supercell_matrix": [[-2, 1, -1], [1, -2, -1], [-1, -2, 1]], "nearest_image_Å": 12.5}, "run_times": ["r²SCAN relaxation in VASP, with core levels and a triplet's single point (145 atoms): 806 s on 16 vCPUs (AMD EPYC).", "r²SCAN relaxation of the perfect cell in VASP, with core levels (144 atoms): 748 s on 16 vCPUs (AMD EPYC).", "r²SCAN single point in VASP, and its Bader charges in critic2, 2 runs (144 to 145 atoms): 243 to 335 s each on 16 vCPUs (AMD EPYC).", "r²SCAN single points without a core hole and with each, in VASP, from a semilocal warm-up, 3 runs (144 to 145 atoms): 438 to 1,882 s each on 16 vCPUs (AMD EPYC, Intel Xeon).", "HSE06 single point without a core hole, in VASP, from a semilocal warm-up, 2 runs (144 to 145 atoms): 1,276 to 1,771 s each on 16 vCPUs (AMD EPYC).", "HSE06 single point with a core hole, in VASP, from a semilocal warm-up, 8 runs (144 to 145 atoms): 953 to 2,294 s each on 16 vCPUs (AMD EPYC, Intel Xeon).", "PBEsol single points without a core hole and with each, in VASP, from a semilocal warm-up, 3 runs (144 to 145 atoms): 208 to 480 s each on 16 vCPUs (AMD EPYC, Intel Xeon).", "PBEsol single point without a core hole, in VASP, from a semilocal warm-up (144 atoms): 122 s on 16 vCPUs (AMD EPYC)."]}